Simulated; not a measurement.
{"formula": "Hf6N", "space_group": "P-31c", "property": "electric field gradients and quadrupole couplings", "method": {"name": "r²SCAN", "program": "dft", "known_error": "In our tests on 74 crystals, 83 quadrupole couplings of various elements lay typically 10% from the measured ones, and within 25% four times in five, though small ones can be far off."}, "notes": ["The gradients are for atoms at rest. Vzz is the tensor's principal value of largest size. A coupling is the size of eQVzz/h, for the isotope's tabulated quadrupole moment Q (Stone, IAEA, INDC(NDS)-0833, 2021).", "Spin–orbit coupling is left out, which can move the gradients at and beside Hf. In our tests it moved some heavy elements' by next to nothing, and Bi's in Bi₂Se₃ by over half."], "caution": "Some of these results are doubtful; see the notes after them.", "values": {"sites": {"Hf": {"Vzz_1e21_V_per_m2": -21.5, "asymmetry": 0.3, "isotope": "177Hf", "quadrupole_coupling_size_MHz": 1748, "highest_NQR_line_MHz": 371}, "N": {"Vzz_1e21_V_per_m2": -0.24, "asymmetry": 0.0, "Vzz_axis": "along c", "isotope": "14N", "quadrupole_coupling_size_MHz": 0.12, "highest_NQR_line_MHz": 0.09}}}, "structure": {"cell": {"a": 5.559, "c": 10.243}, "sites": [["Hf", "12i", 0.007, 0.34, 0.1218], ["N", "2c", "1/3", "2/3", 0.25]], "relaxed_in": "r²SCAN", "starting_structure": "a calculated one from the Open Quantum Materials Database"}, "ground_state": {"method": "r²SCAN", "program": "dft", "energy_above_hull_meV_per_atom": 0, "magnetic_order": "none"}, "notes_on_the_results": {"notes": ["By Löwdin's projections, N's p orbital along the axis of Vzz holds 1.41 electrons, and the two across it 1.40 each on average. These counts move charge from anions to cations, so they compare only between sites with like neighbours, and to about 0.03 electron. In our tests an imbalance of under 0.2 electron followed the gradient poorly.", "At Hf, a coarser mesh of k-points may change the gradient by up to a quarter, or by 0.04 × 10²¹ V/m² where it is small."]}, "run_times": {"this_property": ["r²SCAN single point with electric field gradients, 2 runs (14 atoms): 15 s (405 k-points) and 26 s (1,008 k-points) on 16 vCPUs (AMD EPYC).", "r²SCAN single point (14 atoms, 405 k-points): 19 s on 16 vCPUs (AMD EPYC).", "Together these used 16 vCPU-minutes."]}}